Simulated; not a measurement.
{"formula": "NiSnTeO6", "space_group": "P-31c", "property": "band gap and magnetic moments under pressure", "method": {"name": "r²SCAN+U (U = 2.4 eV on Ni), from cells of slightly less and more volume with the shape and atoms relaxed, at 0 K", "program": "dft", "known_error": "In our tests of r²SCAN on nine mostly stiff crystals without moments, the gap's dE/d ln V was on average 1.0 eV from the measured one and its dE/dP 7 meV per GPa, though a soft crystal's error per GPa can be many times that, and those tests say nothing of a magnet's slopes."}, "notes": ["The slopes leave out spin–orbit coupling, which can change them.", "The remaining notes are on the crystal's structure and ground state.", "In our tests on oxides of divalent Mn or Ni, the gap in r²SCAN with a U was mostly too narrow, by up to 1.8 eV.", "r²SCAN+U can choose the wrong magnetic order, or give one to a crystal that really has none."], "values": {"gap_slope_with_pressure_meV_per_GPa": 24.5, "gap_slope_with_log_volume_eV": -3.32, "least_direct_gap_slope_with_log_volume_eV": -4.63, "log_moment_slope_with_log_volume": -0.01, "hydrostatic_bulk_modulus_GPa": 136}, "structure": {"cell": {"a": 5.196, "c": 8.834}, "sites": [["Ni", "2b", 0, 0, 0], ["Sn", "2c", "1/3", "2/3", 0.25], ["Te", "2d", "2/3", "1/3", 0.25], ["O", "12i", -0.0189, 0.3392, 0.13]], "relaxed_in": "r²SCAN+U (U = 2.4 eV on Ni)", "starting_structure": "a guess, made by putting other elements into a known structure and scaling its cell"}, "ground_state": {"method": "r²SCAN+U", "program": "dft", "energy_above_hull_meV_per_atom": 94, "band_gap_eV": 2.37, "band_gap_with_spin_orbit_eV": 2.37, "magnetic_order": "antiferromagnetic"}, "notes_on_the_results": {"notes": ["With 2% less and more volume (steps of 0.02 in ln V), and the shape and atoms relaxed, in the same magnetic order, the pressure changes by +2.86 and −2.56 GPa, which is a bulk modulus of 136 GPa. Each 1% of volume changes a by 0.19% and c by 0.61%.", "The r²SCAN+U gap changes by +66 meV when squeezed and by −67 meV when stretched, so dE/d ln V is −3.32 eV and dE/dP is 24.5 meV per GPa.", "The least direct gap changes by +94 meV when squeezed and by −92 meV when stretched, so its dE/d ln V is −4.63 eV and its dE/dP is 34.1 meV per GPa.", "The integral of the spin density's size, which is 0.22 μB per atom, changes by +0.02% when squeezed and by −0.02% when stretched, so d ln m/d ln V is −0.01.", "The remaining notes are on the crystal's structure and ground state.", "The crystal lies 94 meV per atom above another structure of this formula, one built by analogy with a form of NiPtTeO₆, in space group P4_2nm."]}, "run_times": {"this_property": ["r²SCAN+U relaxation in a fixed cell, 5 runs (18 atoms, 245 k-points, spin-polarised): from 15 s (2 steps) to 33 s (4 steps) on 16 vCPUs (AMD EPYC), summing to 2.0 min.", "r²SCAN+U single point with band energies, 3 runs (18 atoms, 245 k-points, bands at 32 k-points, spin-polarised): 11 to 29 s each on 16 vCPUs, summing to 55 s.", "Together these used 46 vCPU-minutes."]}}